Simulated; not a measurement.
{"formula": "K3ICl2", "space_group": "P-3m1", "property": "effective masses", "method": {"name": "r²SCAN+rVV10 without spin–orbit coupling or phonons, as the bare bands' conductivity masses, averaged over each edge's carriers at 300 K", "program": "The DFT code and BoltzTraP2 26.3.1", "known_error": "In our tests against HSE06 with spin–orbit coupling, r²SCAN's mean masses were 8% off for the electrons of 12 semiconductors and 13% off for the holes of nine, which were mostly too light."}, "notes": ["A carrier's mass is the harmonic mean over directions.", "The distance to the next band is the least at one k-point, among the states within 0.1 eV of the edge.", "Spin–orbit coupling on its heavy atoms can change the masses markedly.", "Spin–orbit coupling splits a degenerate valence top, and can make the holes' density-of-states mass lighter.", "Values are capped at 50 mₑ. A heavier mass is only rough, and the interpolation's noise can make it far too light.", "The remaining notes are on the crystal's structure and ground state.", "The gap of a halide in r²SCAN+rVV10 is typically 25 to 35% too narrow, by our tests.", "With spin–orbit coupling a gap in r²SCAN+rVV10 is usually too narrow, so it needn't be nearer the real one than the gap without."], "values": {"electron_mass_mₑ": 0.43, "electron_masses_by_direction_mₑ": {"in the ab plane": 0.45, "along c": 0.39}, "electron_density_of_states_mass_mₑ": 0.42, "effective_density_of_conduction_states_at_300_K_per_cm3": 6.9e+18, "conduction_bottom_at": "Γ", "distance_to_the_next_conduction_band_eV": 1.41, "hole_mass_mₑ": 2.4, "hole_masses_by_direction_mₑ": {"in the ab plane": 1.6, "along c": "over 50"}, "hole_density_of_states_mass_mₑ": 5.2, "effective_density_of_valence_states_at_300_K_per_cm3": 3e+20, "valence_top_at": "Γ", "distance_to_the_next_valence_band_eV": 0.0}, "structure": {"cell": {"a": 4.584, "c": 11.261}, "sites": [["K", "1a", 0, 0, 0], ["K", "2d", "1/3", "2/3", 0.3054], ["I", "1b", 0, 0, 0.5], ["Cl", "2d", "1/3", "2/3", 0.8475]], "relaxed_in": "r²SCAN+rVV10", "starting_structure": "a calculated one from the Open Quantum Materials Database"}, "ground_state": {"method": "r²SCAN+rVV10", "program": "dft", "energy_above_hull_meV_per_atom": 15, "magnetic_order": "none"}, "notes_on_the_results": {"notes": ["Holes, whose edge lies at Γ: 1.63 mₑ in the ab plane and 5300 along c, with a harmonic mean of 2.45. Their density-of-states mass, with all bands and valleys, is 5.18 mₑ. Two bands meet at the edge, to within 5 meV."]}, "run_times": {"this_property": ["r²SCAN+rVV10 single point with band energies, 5 runs (6 atoms, 50 k-points): from 3 s (bands at 1 k-point) to 12 s (bands at 112 k-points) on 4 vCPUs (Intel Xeon), summing to 32 s.", "r²SCAN+rVV10 single point with band energies, 2 runs (6 atoms, 50 k-points, bands at 320 k-points): 8 s each on 16 vCPUs (Intel Xeon).", "BoltzTraP2, band interpolation and Boltzmann transport (6 atoms, 3 bands, 236 irreducible k-points): 7 s on 4 vCPUs (Intel Xeon).", "Together these used 6.9 vCPU-minutes."]}}